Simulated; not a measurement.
{"formula": "CuPdTe4", "space_group": "P2/m", "property": "relaxed structure and formation energy", "method": {"name": "r²SCAN+rVV10", "program": "dft"}, "notes": ["The values with spin–orbit coupling rest on a further run, with no atom moved. All the others leave it out.", "The hull is built from a list of measured and predicted phases of these elements, in the same method. Most of those were relaxed by a learned potential and then loosely by DFT, which in a few left the potential's cell as it was.", "In our tests the cohesive energies of 22 transition metals missed by 0.4 eV per atom on average, and a compound carries its elements' errors in proportion.", "The states at the Fermi level are averaged over about 0.1 eV.", "A label such as Te1 counts that element's sites, in the structure's order.", "The formation energy is relative to fcc Cu, fcc Pd (ferromagnetic in r²SCAN+rVV10, unlike the real metal; the moments lower that metal by about 10 meV per Pd atom) and trigonal Te."], "values": {"formation_energy_eV_per_atom": -0.124, "energy_above_hull_meV_per_atom": 74, "cohesive_energy_eV_per_atom": 3.22, "band_gap_eV": 0.0, "states_at_fermi_level_per_eV_per_atom": 0.56, "unenhanced_sommerfeld_coefficient_mJ_per_K2_per_mol_of_atoms": 1.32, "density_g_per_cm3": 7.16, "volume_Å3_per_atom": 26.3, "magnetic_order": "none", "formation_energy_with_spin_orbit_eV_per_atom": -0.122, "band_gap_with_spin_orbit_eV": 0.0, "states_at_fermi_level_with_spin_orbit_per_eV_per_atom": 0.58, "dimensions_of_bonding": 3, "is_polar": false, "nearest_neighbours_Å": {"Cu–Te": 2.61, "Pd–Te": 2.68}, "neighbours": {"Cu": "6 Te (2 at 2.61 and 4 at 2.75 Å) [CuTe₆ octahedron, angles 81 to 99°]", "Pd": "6 Te (2 at 2.68 and 4 at 2.72 Å) [PdTe₆ octahedron, angles 80 to 100°]", "Te1": "1 Cu at 2.61 Å, 2 Pd at 2.72 Å and 1 Te at 3.07 Å", "Te2": "1 Pd at 2.68 Å, 2 Cu at 2.75 Å and 1 Te at 2.95 Å"}, "shortest_distances_of_other_pairs_Å": {"Cu–Pd": 3.97}, "lowest_mixture_of_other_formulas": [{"formula": "PdTe2", "space_group": "P-3m1", "share_of_atoms": 0.5, "formation_energy_eV_per_atom": -0.349, "structure_is_from": "the Materials Project"}, {"formula": "CuTe", "space_group": "Pmmn", "share_of_atoms": 0.333, "formation_energy_eV_per_atom": -0.069, "structure_is_from": "the Materials Project"}, {"formula": "Te", "share_of_atoms": 0.167}], "energy_above_that_mixture_meV_per_atom": 74}, "structure": {"cell": {"a": 6.439, "b": 4.164, "c": 6.764, "beta": 119.49}, "sites": [["Cu", "1a", 0, 0, 0], ["Pd", "1f", 0, 0.5, 0.5], ["Te", "2m", 0.2379, 0, 0.444], ["Te", "2n", 0.2511, 0.5, 0.9541]], "relaxed_in": "r²SCAN+rVV10", "before_relaxation": {"source": "a calculated one from the Alexandria database", "space_group": "P2/m", "cell": {"a": 6.244, "b": 4.203, "c": 7.02, "beta": 115.02}, "sites": [["Cu", "1a", 0, 0, 0], ["Pd", "1f", 0, 0.5, 0.5], ["Te", "2m", 0.2365, 0, 0.4203], ["Te", "2n", 0.2422, 0.5, 0.9264]]}}, "notes_on_the_results": {"notes": ["DFT reaches this structure both by itself and after a learned potential has taken the relaxation's first steps. No distortion of lower symmetry was looked for, except any that an order of spins or orbitals brings, so the crystal may be unstable against one.", "Through its 6 Te, Cu shares edges with 2 Cu and 4 Pd. Through its 6 Te, Pd shares edges with 4 Cu and 2 Pd.", "Another structure of this formula, one from Alexandria in space group P2/m too but with its atoms arranged differently, lies 56 meV per atom below the crystal. That structure has a formation energy of −0.180 eV per atom and 24.0 Å³ per atom, and is listed with 6 atoms in its primitive cell. On its own mesh of k-points, that structure's gap is zero in r²SCAN+rVV10.", "No lower state came from starting with parallel spins."], "on_the_method": {"known_error": "On compounds with a large volume per atom in our tests, it missed measured formation enthalpies by 0.06 eV per atom and volumes by 1.7% on average. Its competing phases and elements may have used any of our builds. Put on one zero, their energies agreed within 0.13 meV per atom in nine of ten, but about one magnetic run in fifty ended in another state."}}, "run_times": {"relaxation_and_ground_state": ["The learned potential PET-MAD, first guess at the structure, which DFT may not use (6 atoms): 15 s on 4 vCPUs (AMD EPYC).", "r²SCAN+rVV10 single point, 3 runs (6 atoms): from 9 s to 37 s (both of those: 60 k-points, spin-polarised) on 4 vCPUs (Intel Xeon), summing to 59 s.", "r²SCAN+rVV10 single point, 3 runs (6 atoms): from 6 s (576 k-points) to 8 s (224 k-points, spin-polarised, light settings) on 16 vCPUs (AMD EPYC), summing to 20 s.", "r²SCAN+rVV10 relaxation, 4 runs (6 atoms): from 9 s (100 k-points, 13 steps) to 21 s (240 k-points, 8 steps) on 16 vCPUs, summing to 60 s.", "r²SCAN+rVV10 relaxation (6 atoms, 96 k-points, 4 steps): 30 s on 4 vCPUs (Intel Xeon).", "r²SCAN+rVV10 single point with band energies (6 atoms, 288 k-points, bands at 396 k-points): 14 s on 16 vCPUs (Intel Xeon).", "r²SCAN+rVV10 single point with density of states (6 atoms, 147 k-points, 1,176-point k-mesh for the density of states): 8 s on 16 vCPUs (Intel Xeon).", "r²SCAN+rVV10+SOC single point with density of states (6 atoms, 147 k-points, 1,176-point k-mesh for the density of states): 35 s on 16 vCPUs (Intel Xeon).", "Together these used 43 vCPU-minutes."]}}